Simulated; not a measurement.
{"subject": "Diffusion of S in place of Co, with one Co vacancy, along the Σ5 (310)[001] symmetric tilt boundary of CoSi2 (fluorite)", "series": ["Vacancies, alone or with a guest, diffusing along the Σ5 (310)[001] symmetric tilt boundary of CoSi2 (fluorite), in which the moving element changes", "Diffusion of S in place of Co, with one Co vacancy, along grain boundaries of CoSi2 (fluorite), in which the boundary changes"], "method": "Plane-wave PAW r²SCAN, at a cutoff of 510 eV, with no spin–orbit coupling, zero-point energy, tunnelling or entropy. The periodic cell has 174 sites and one defect, 8.4 Å from its images. Its size is fixed, as are the atoms at its second boundary, 12.4 Å away. The perfect crystal's cell has 96 sites, and meshes that are about as dense. The perfect crystal's lowest form was also relaxed in r²SCAN in a cell of 324 sites. That changes its lowest energy by -0.11 eV in r²SCAN, and the segregation energies count from there. PBEsol and RPBE take r²SCAN's change. The perfect crystal's barriers are still the smaller cell's. A learned potential proposed the defect's forms and the hops between them, some of several atoms at once, within about 4.5 Å of the boundary. An optimiser of ours then relaxed on r²SCAN's forces the forms that might be lowest, and the forms and saddles of the lowest routes, aiming at 0.03 eV/Å, on 4 k-points and with a Gaussian smearing of 0.25 eV. Those runs had no spin. It passed by those of the host's hops that the potential, corrected by the case's DFT results, put about 0.3 eV or more under their route's top. For some lesser hop it found only a path that stays under the route's top, and no saddle. Hops in which atoms pass from site to site in a ring round the cell, or that take an antisite about half its width from the rest of the defect, were left out. Each relaxed hop was traced from end to end, in steps that move no atom by more than about 1 Å, so a short one may have no points but its ends and its top. No frequencies were calculated. Each energy is a single point on 26 k-points, with a search for lower electronic states, extrapolated from a smearing of 0.15 eV. There the program solves a few k-points and interpolates to the rest, and the search's trials take a coarser mesh. The other methods are such single points on r²SCAN's deciding structures, on 26 k-points, scaled to their own volume of CoSi2: PBEsol (390 eV, lengths × 0.9993) and RPBE (390 eV, lengths × 1.0144). Lengths, charges and moments are r²SCAN's. A route is a chain of hops that carries S on without end, at least partly along the named direction, and its migration barrier is its highest point over that defect's lowest form. A guest and its vacancy or extra atom travel together, within about half the cell's width, so routes on which they part are left out. Of the host's atoms only Co was sent from site to site, so forms and routes with antisites weren't sought, though any that turned up count. They could raise or lower the barrier. Each migration barrier counts from the lowest state in its own cell, so where the boundary binds the mover it can have a higher one than the crystal and still carry more.", "known_errors": "In random cases without a gap, a second search, twice as hard and on another potential, changed the easiest direction's value by 0.03 eV on average (2% of the mean value), and by over 0.1 eV in 4 of 32, and the other direction's by 0.02 eV on average (1% of the mean value), and by over 0.1 eV in 3 of 32. In tests, mostly of metals' grain boundaries, a new search in a cell of about twice the area changed the easiest direction's value by 0.15 eV on average (8% of the mean value), and by over 0.1 eV in 7 of 12, and the other direction's by 0.13 eV on average (6% of the mean value), and by over 0.1 eV in 3 of 11. One ordered boundary or interface at 0 K isn't a real one, which is more disordered and has many routes. ", "lab_check": "Too few measurements could be compared to pass or fail our migration barriers in conducting compounds. The mean error of r²SCAN was 1.56 eV for 3 loosely measured activation energies of guests in films of TiN (205% of their size, with all of ours too high). Such measurements disagree widely, and a film may have open gaps between its grains.", "clean_boundary": {"method": "r²SCAN", "crystal": "fluorite", "sigma": 5, "disorientation_deg": 36.87, "energy_J_m2": 1.29, "excess_volume_A": 0.22, "roomiest_hole_radius_A": 2.49, "roomiest_hole_radius_in_the_bulk_A": 2.3, "repeat_in_coincidence_cells": 2, "found_by": "A search of 6,984 trials on interatomic potentials, ranked by the learned PET-MAD, varied the grains' slide, the boundary's number of atoms and its repeat, at the crystal's composition. r²SCAN relaxed the lowest candidates, and this is the lowest of those that ended soundly, or the simplest that ties with it. Another form lies within 3% of its energy."}, "doubts": ["At the boundary a lone Co vacancy's lowest form has antisites in r²SCAN. Those weren't sought systematically beside the guest, so the pair may be only metastable, and its values don't compare with that vacancy's.", "Some of these results are doubtful; see the notes after them."], "in_the_perfect_crystal": [{"defect": "S in place of Co, with one Co vacancy", "searched": {"PET-MAD": {"starts": 104, "forms": 58, "paths": 226}, "r²SCAN": {"forms": 4, "paths": 3, "further_tops_looked_at": 1}}, "forms": [{"form": "A", "S": {"neighbours_A": {"Si": [2.38, 2.38, 2.48, 2.49, 2.49, 2.49, 2.68, 2.69]}, "next_atom_beyond_those_A": 3.6, "Voronoi_volume_A3": 13.7, "from_the_nearest_Co_site_A": 0.21, "Bader_charge_e": -1.47}, "emptiest_Co_site_before_it_was_emptied": {"neighbours_A": {"Si": [2.3, 2.3, 2.3, 2.3, 2.3, 2.3, 2.3, 2.3]}, "next_atom_beyond_those_A": 3.76, "Voronoi_volume_A3": 10.6}, "nearest_atom_to_that_site_now_A": 1.99, "S_to_that_A": 3.97, "over_the_lowest_form_eV": {"r²SCAN": 0.0}}, {"form": "B", "S": {"neighbours_A": {"Co": [2.28, 2.28], "Si": [2.39, 2.4, 2.64, 2.73]}, "next_atom_beyond_those_A": 2.93, "Voronoi_volume_A3": 15.7, "from_the_nearest_Co_site_A": 1.8, "Bader_charge_e": -0.95}, "antisites": ["S on Si, 2.3 Å from the empty site", "Si on Co, 3.8 Å from the empty site"], "element_of_the_empty_site": "Co", "emptiest_Co_site_before_it_was_emptied": {"neighbours_A": {"Si": [2.3, 2.3, 2.3, 2.3, 2.3, 2.3, 2.3, 2.3]}, "next_atom_beyond_those_A": 3.76, "Voronoi_volume_A3": 10.6}, "nearest_atom_to_that_site_now_A": 0.05, "S_to_that_A": 2.73, "host_atoms_well_off_their_sites": 1, "over_the_lowest_form_eV": {"r²SCAN": 0.58}}, {"form": "C", "S": {"neighbours_A": {"Co": [2.18], "Si": [2.39, 2.43, 2.44, 2.47, 2.49, 2.51, 2.65]}, "next_atom_beyond_those_A": 3.65, "Voronoi_volume_A3": 12.7, "from_the_nearest_Co_site_A": 0.07, "Bader_charge_e": -1.42}, "antisites": ["Co on Si, 2.3 Å from the empty site", "Si on Co, 3.8 Å from the empty site"], "element_of_the_empty_site": "Co", "emptiest_Co_site_before_it_was_emptied": {"neighbours_A": {"Si": [2.3, 2.3, 2.3, 2.3, 2.3, 2.3, 2.3, 2.3]}, "next_atom_beyond_those_A": 3.76, "Voronoi_volume_A3": 10.6}, "nearest_atom_to_that_site_now_A": 0.11, "S_to_that_A": 3.72, "host_atoms_well_off_their_sites": 2, "over_the_lowest_form_eV": {"r²SCAN": 2.02}}], "main_hops": [{"hop": 1, "between_forms": ["C", "A"], "atoms_that_move_A": [["Co", 2.1], ["Si", 1.91]], "Co_at_the_top": {"neighbours_A": {"S": [2.27], "Si": [2.29, 2.3, 2.31, 2.38], "Co": [2.66]}, "next_atom_beyond_those_A": 3.21, "Voronoi_volume_A3": 14.5, "Bader_charge_e": -0.18}, "top_over_its_two_ends_eV": {"r²SCAN": [0.37, 2.39]}, "top_over_the_lowest_form_eV": {"r²SCAN": 2.39}}, {"hop": 2, "between_forms": ["B", "C"], "atoms_that_move_A": [["Co", 2.07], ["S", 1.73]], "S_at_the_top": {"neighbours_A": {"Co": [2.27], "Si": [2.37, 2.37, 2.39, 2.56, 2.62, 2.68, 2.83]}, "next_atom_beyond_those_A": 3.34, "Voronoi_volume_A3": 13.7, "Bader_charge_e": -1.32}, "top_over_its_two_ends_eV": {"r²SCAN": [1.8, 0.37]}, "top_over_the_lowest_form_eV": {"r²SCAN": 2.39}}, {"hop": 3, "between_forms": ["C", "C"], "atoms_that_move_A": [["Si", 1.82], ["Si", 1.82]], "Si_at_the_top": {"neighbours_A": {"Co": [2.21], "Si": [2.33, 2.34, 2.49, 2.5, 2.62, 2.75]}, "next_atom_beyond_those_A": 3.04, "Voronoi_volume_A3": 14.1, "Bader_charge_e": -0.12}, "top_over_its_two_ends_eV": {"r²SCAN": [0.39, 0.39]}, "top_over_the_lowest_form_eV": {"r²SCAN": 2.41}}], "lowest_route_in_any_direction": {"hops_in_a_repeat": 10, "repeat_A": 3.76, "highest_hop": 3, "migration_barrier_eV": {"r²SCAN": 2.41, "PBEsol": 2.35, "RPBE": 2.1}}}], "at_the_boundary": [{"defect": "S in place of Co, with one Co vacancy", "searched": {"PET-MAD": {"starts": 695, "forms": 667, "paths": 745}, "r²SCAN": {"forms": 101, "paths": 56, "further_tops_looked_at": 30}}, "forms": [{"form": "A", "S": {"height_A": 0.17, "neighbours_A": {"Co": [2.22, 2.24], "Si": [2.22, 2.36]}, "next_atom_beyond_those_A": 2.79, "Voronoi_volume_A3": 16.2, "from_the_nearest_Co_site_A": 2.12, "Bader_charge_e": -1.15}, "antisites": ["Si on Co, 2.3 Å from the empty site", "Si on Co, 4.0 Å from the empty site"], "atoms_between_sites": ["Co", "S", "Si", "Si", "Si"], "element_of_the_empty_site": "Si", "emptiest_Co_site_before_it_was_emptied": {"height_A": 0.45, "neighbours_A": {"Si": [2.23, 2.28, 2.3, 2.33, 2.34, 2.37], "Co": [2.64]}, "next_atom_beyond_those_A": 2.96, "Voronoi_volume_A3": 12.8}, "nearest_atom_to_that_site_now_A": 1.62, "S_to_that_A": 4.03, "host_atoms_well_off_their_sites": 4, "over_the_lowest_form_eV": {"r²SCAN": 0.0}}, {"form": "B", "S": {"height_A": 0.33, "neighbours_A": {"Co": [2.22, 2.31, 2.46], "Si": [2.28, 2.45]}, "next_atom_beyond_those_A": 2.73, "Voronoi_volume_A3": 14.7, "from_the_nearest_Co_site_A": 0.42, "Bader_charge_e": -0.95}, "emptiest_Co_site_before_it_was_emptied": {"height_A": 1.21, "neighbours_A": {"Si": [2.22, 2.25, 2.26, 2.29, 2.38, 2.51, 2.53], "Co": [2.49, 2.63]}, "next_atom_beyond_those_A": 3.22, "Voronoi_volume_A3": 11.5}, "nearest_atom_to_that_site_now_A": 1.49, "S_to_that_A": 2.89, "over_the_lowest_form_eV": {"r²SCAN": 1.88}}, {"form": "C", "S": {"height_A": 0.26, "neighbours_A": {"Co": [2.2, 2.39, 2.43], "Si": [2.43, 2.54, 2.72, 2.75, 2.94]}, "next_atom_beyond_those_A": 3.32, "Voronoi_volume_A3": 16.0, "from_the_nearest_Co_site_A": 1.62, "Bader_charge_e": -0.81}, "emptiest_Co_site_before_it_was_emptied": {"height_A": 0.17, "neighbours_A": {"Si": [2.28, 2.32, 2.34, 2.49, 2.49, 2.73], "Co": [2.52, 2.56, 2.61, 2.63]}, "next_atom_beyond_those_A": 3.27, "Voronoi_volume_A3": 12.4}, "nearest_atom_to_that_site_now_A": 2.05, "S_to_that_A": 5.19, "host_atoms_well_off_their_sites": 2, "over_the_lowest_form_eV": {"r²SCAN": 2.33}}, {"form": "D", "S": {"height_A": 1.04, "neighbours_A": {"Co": [2.2, 2.23], "Si": [2.27, 2.38]}, "next_atom_beyond_those_A": 2.63, "Voronoi_volume_A3": 15.6, "from_the_nearest_Co_site_A": 2.19, "Bader_charge_e": -1.07}, "antisites": ["S on Si, 2.3 Å from the empty site", "Si on Co, 3.0 Å from the empty site"], "element_of_the_empty_site": "Co", "emptiest_Co_site_before_it_was_emptied": {"height_A": 2.04, "neighbours_A": {"Si": [2.25, 2.26, 2.26, 2.27, 2.33, 2.36, 2.39], "Co": [2.56]}, "next_atom_beyond_those_A": 2.96, "Voronoi_volume_A3": 10.9}, "nearest_atom_to_that_site_now_A": 0.23, "S_to_that_A": 2.34, "host_atoms_well_off_their_sites": 1, "over_the_lowest_form_eV": {"r²SCAN": 2.38}}, {"form": "E", "S": {"height_A": 1.05, "neighbours_A": {"Si": [2.1, 2.45, 2.51], "Co": [2.23, 2.24]}, "next_atom_beyond_those_A": 2.97, "Voronoi_volume_A3": 15.2, "from_the_nearest_Co_site_A": 2.06, "Bader_charge_e": -1.12}, "emptiest_Co_site_before_it_was_emptied": {"height_A": 0.45, "neighbours_A": {"Si": [2.23, 2.28, 2.3, 2.33, 2.34, 2.37], "Co": [2.64]}, "next_atom_beyond_those_A": 2.96, "Voronoi_volume_A3": 12.8}, "nearest_atom_to_that_site_now_A": 1.77, "S_to_that_A": 4.82, "host_atoms_well_off_their_sites": 1, "over_the_lowest_form_eV": {"r²SCAN": 2.83}}, {"form": "F", "S": {"height_A": 0.1, "neighbours_A": {"Si": [2.26, 2.29], "Co": [2.29, 2.36]}, "next_atom_beyond_those_A": 2.62, "Voronoi_volume_A3": 15.4, "from_the_nearest_Co_site_A": 0.65, "Bader_charge_e": -1.11}, "emptiest_Co_site_before_it_was_emptied": {"height_A": 0.06, "neighbours_A": {"Si": [2.24, 2.28, 2.34, 2.37, 2.38, 2.5, 2.5, 2.58, 2.69]}, "next_atom_beyond_those_A": 3.63, "Voronoi_volume_A3": 12.0}, "nearest_atom_to_that_site_now_A": 1.95, "S_to_that_A": 5.19, "over_the_lowest_form_eV": {"r²SCAN": 3.21}}, {"form": "G", "S": {"height_A": 0.86, "neighbours_A": {"Co": [2.13, 2.25], "Si": [2.17, 2.56, 2.7]}, "next_atom_beyond_those_A": 3.18, "Voronoi_volume_A3": 17.2, "from_the_nearest_Co_site_A": 1.93, "Bader_charge_e": -1.0}, "antisites": ["Si on Co, 3.0 Å from the empty site"], "atoms_between_sites": ["Co", "S"], "element_of_the_empty_site": "Co", "emptiest_Co_site_before_it_was_emptied": {"height_A": 0.45, "neighbours_A": {"Si": [2.23, 2.28, 2.3, 2.33, 2.34, 2.37], "Co": [2.64]}, "next_atom_beyond_those_A": 2.96, "Voronoi_volume_A3": 12.8}, "nearest_atom_to_that_site_now_A": 2.05, "S_to_that_A": 2.56, "host_atoms_well_off_their_sites": 2, "over_the_lowest_form_eV": {"r²SCAN": 3.79}}, {"form": "H", "S": {"height_A": 0.49, "neighbours_A": {"Si": [2.19, 2.19, 2.33]}, "next_atom_beyond_those_A": 2.87, "Voronoi_volume_A3": 17.1, "from_the_nearest_Co_site_A": 2.14, "Bader_charge_e": -1.42}, "emptiest_Co_site_before_it_was_emptied": {"height_A": 0.45, "neighbours_A": {"Si": [2.23, 2.28, 2.3, 2.33, 2.34, 2.37], "Co": [2.64]}, "next_atom_beyond_those_A": 2.96, "Voronoi_volume_A3": 12.8}, "nearest_atom_to_that_site_now_A": 1.97, "S_to_that_A": 4.08, "host_atoms_well_off_their_sites": 2, "over_the_lowest_form_eV": {"r²SCAN": 4.18}}, {"form": "I", "S": {"height_A": 1.35, "neighbours_A": {"Si": [2.16, 2.23, 2.35, 2.46]}, "next_atom_beyond_those_A": 2.84, "Voronoi_volume_A3": 15.8, "from_the_nearest_Co_site_A": 0.98, "Bader_charge_e": -1.51}, "emptiest_Co_site_before_it_was_emptied": {"height_A": 0.45, "neighbours_A": {"Si": [2.23, 2.28, 2.3, 2.33, 2.34, 2.37], "Co": [2.64]}, "next_atom_beyond_those_A": 2.96, "Voronoi_volume_A3": 12.8}, "nearest_atom_to_that_site_now_A": 1.86, "S_to_that_A": 3.6, "host_atoms_well_off_their_sites": 1, "over_the_lowest_form_eV": {"r²SCAN": 4.39}}], "main_hops": [{"hop": 1, "between_forms": ["C", "E"], "atoms_that_move_A": [["S", 3.43], ["Si", 2.51], ["Si", 1.37], ["Si", 1.13]], "S_at_the_top": {"height_A": 0.85, "neighbours_A": {"Co": [2.03, 2.21], "Si": [2.16, 2.37, 2.47, 2.63, 2.72]}, "next_atom_beyond_those_A": 3.02, "Voronoi_volume_A3": 13.2, "Bader_charge_e": -1.21}, "top": "A saddle that converged only to 0.20 eV/Å.", "top_over_its_two_ends_eV": {"r²SCAN": [1.89, 1.39]}, "top_over_the_lowest_form_eV": {"r²SCAN": 4.22}}, {"hop": 2, "between_forms": ["B", "one that isn't listed"], "atoms_that_move_A": [["Co", 3.7], ["S", 0.99]], "S_at_the_top": {"height_A": 1.03, "neighbours_A": {"Co": [2.04, 2.1, 2.27], "Si": [2.29, 2.36]}, "next_atom_beyond_those_A": 2.59, "Voronoi_volume_A3": 12.6, "Bader_charge_e": -1.05}, "top_over_the_lowest_form_eV": {"r²SCAN": 4.78}}, {"hop": 3, "between_forms": ["one that isn't listed", "one that isn't listed"], "atoms_that_move_A": [["Co", 1.98], ["Si", 0.85]], "Co_at_the_top": {"height_A": 0.83, "neighbours_A": {"S": [2.06], "Si": [2.15, 2.18, 2.21, 2.47]}, "next_atom_beyond_those_A": 2.8, "Voronoi_volume_A3": 12.5, "Bader_charge_e": -0.6}, "top_over_the_lowest_form_eV": {"r²SCAN": 4.78}}, {"hop": 4, "between_forms": ["H", "I"], "atoms_that_move_A": [["S", 1.93], ["Si", 1.02]], "S_at_the_top": {"height_A": 0.34, "neighbours_A": {"Si": [2.21, 2.23, 2.35]}, "next_atom_beyond_those_A": 2.73, "Voronoi_volume_A3": 16.5, "Bader_charge_e": -1.36}, "top_over_its_two_ends_eV": {"r²SCAN": [0.68, 0.47]}, "top_over_the_lowest_form_eV": {"r²SCAN": 4.86}}, {"hop": 5, "between_forms": ["G", "D"], "atoms_that_move_A": [["Co", 2.31]], "Co_at_the_top": {"height_A": 0.35, "neighbours_A": {"S": [2.13], "Si": [2.17, 2.18, 2.21]}, "next_atom_beyond_those_A": 2.45, "Voronoi_volume_A3": 12.3, "Bader_charge_e": -0.54}, "top_over_its_two_ends_eV": {"r²SCAN": [1.08, 2.49]}, "top_over_the_lowest_form_eV": {"r²SCAN": 4.87}}, {"hop": 6, "between_forms": ["F", "B"], "atoms_that_move_A": [["Co", 3.48], ["Si", 0.92], ["S", 0.84]], "S_at_the_top": {"height_A": 0.74, "neighbours_A": {"Co": [2.18, 2.23], "Si": [2.23, 2.41, 2.64, 2.72]}, "next_atom_beyond_those_A": 2.77, "Voronoi_volume_A3": 14.5, "Bader_charge_e": -1.06}, "top_over_its_two_ends_eV": {"r²SCAN": [1.89, 3.22]}, "top_over_the_lowest_form_eV": {"r²SCAN": 5.1}}], "lowest_route_along_[001]": {"hops_in_a_repeat": 33, "repeat_A": {"[001]": 10.63, "[1-30]": 0.0}, "highest_hop": 6, "migration_barrier_eV": {"r²SCAN": 5.1, "PBEsol": 4.43, "RPBE": 4.21}}, "lowest_route_along_[1-30]": {"hops_in_a_repeat": 37, "repeat_A": {"[001]": 0.0, "[1-30]": 8.4}, "highest_hop": 5, "migration_barrier_eV": {"r²SCAN": 4.87, "PBEsol": 4.32, "RPBE": 4.08}}}], "result": {"in the perfect crystal": {"migration_barrier_eV": {"r²SCAN": 2.41, "PBEsol": 2.35, "RPBE": 2.1}}, "along [001]": {"migration_barrier_eV": {"r²SCAN": 5.1, "PBEsol": 4.43, "RPBE": 4.21}}, "along [1-30]": {"migration_barrier_eV": {"r²SCAN": 4.87, "PBEsol": 4.32, "RPBE": 4.08}}, "segregation_energy_eV_negative_if_bound": {"r²SCAN": -3.57, "PBEsol": -3.0, "RPBE": -2.85}, "easiest_top_over_the_lowest_state_in_the_perfect_crystal_eV": {"r²SCAN": 1.3, "PBEsol": 1.32, "RPBE": 1.22}, "easiest_direction_less_the_perfect_crystal_eV": {"r²SCAN": 2.46, "PBEsol": 1.98, "RPBE": 1.97}, "agreement": "The methods agree on the sign. In r²SCAN, PBEsol and RPBE the migration barrier is higher along the boundary. They span 0.49 eV, or 20% of the largest.", "with_the_segregation_energy_counted": {"about": "That difference plus the segregation energy is the change in the activation energy of the flux that this defect carries, while it's dilute and in equilibrium with the perfect crystal. A strongly bound one soon fills its sites, and then gains less. Another defect may carry more.", "easiest_direction_less_the_perfect_crystal_eV": {"r²SCAN": -1.11, "PBEsol": -1.02, "RPBE": -0.88}, "agreement": "The methods agree on the sign. In r²SCAN, PBEsol and RPBE that flux has a lower activation energy along the boundary. They span 0.23 eV, or 21% of the largest."}, "log10_rates": {"about": "The common logarithm of (kT/h) exp(−E/kT), per second, with that migration barrier as E. The prefactor is assumed, and entropies and correlation are left out, so it may be off by a few powers of ten. It's for a defect that is already there.", "at_100_C": {"easiest direction": {"r²SCAN": -52.9, "PBEsol": -45.5, "RPBE": -42.2, "spread": 10.7}, "perfect crystal": {"r²SCAN": -19.7, "PBEsol": -18.8, "RPBE": -15.5, "spread": 4.2}}, "at_400_C": {"easiest direction": {"r²SCAN": -23.3, "PBEsol": -19.2, "RPBE": -17.4, "spread": 5.9}, "perfect crystal": {"r²SCAN": -4.9, "PBEsol": -4.4, "RPBE": -2.6, "spread": 2.3}}}}, "structures": {"of": "S in place of Co, with one Co vacancy, at the boundary, relaxed in r²SCAN", "cell_A": [[10.6311, 0.0, 0.0], [0.0, 8.4046, 0.0], [0.0, 0.0, 24.8159]], "boundary_at_z_A": 12.41, "symbols": "Si Si Si Si Si Si Si Si Si Si Si Si Si Si Si Si Si Si Si Si Co Co Co Co Co Co Co Co Co Co Si Si Si Si Si Si Si Si Si Si Si Si Si Si Si Si Si Si Si Si Si Si Si Si Si Si Si Si Si Si Si Si Si Si Si Si Si Si Si Si Si Si Si Si Si Si Si Si Si Si Si Si Si Si Si Si Si Si Si Si Si Si Si Si Si Si Si Si Si Si Si Si Si Si Si Si Si Si Si Si Si Si Si Si Si Si Si Si Si Si Si Si Si Si Si Si Co Co Co Co Co Co Co Co Co Co Co Co Co Co Co Co Co Co Co Co Co Co Co Co Co Co Co Co Co Co Co Co Co Co Co Co Co Co Co Co Co Co Co Co Co Co S", "lowest_form_A": [[3.66, 7.07, 0.01], [0.06, 6.96, 0.96], [9.3, 2.71, 1.14], [1.3, 2.67, 1.15], [3.94, 2.69, 1.15], [6.72, 2.5, 1.17], [1.42, 0.26, 1.95], [9.24, 0.24, 1.96], [4.04, 0.05, 1.97], [6.64, 0.03, 1.98], [1.36, 8.12, 22.98], [9.35, 8.11, 22.99], [9.25, 2.19, 23.51], [1.4, 2.17, 23.52], [6.73, 2.35, 23.58], [3.94, 2.54, 23.59], [6.38, 4.64, 24.62], [8.87, 5.31, 24.75], [1.8, 5.15, 24.79], [7.25, 7.15, 24.79], [2.72, 0.79, 0.03], [8.02, 0.85, 0.06], [5.47, 6.51, 1.22], [7.83, 4.4, 1.83], [2.63, 4.32, 1.97], [8.08, 4.06, 22.85], [5.45, 6.57, 23.54], [0.08, 6.29, 23.7], [10.61, 3.74, 24.37], [4.04, 4.79, 24.64], [9.27, 6.01, 2.78], [1.37, 6.01, 2.82], [3.98, 5.97, 2.88], [6.69, 6.02, 3.0], [9.26, 3.54, 3.62], [6.62, 3.49, 3.66], [1.34, 3.52, 3.67], [4.0, 3.48, 3.67], [1.33, 1.01, 4.5], [4.01, 1.0, 4.5], [6.65, 1.0, 4.5], [9.33, 1.02, 4.53], [1.34, 6.89, 5.33], [4.01, 6.9, 5.34], [9.34, 6.91, 5.36], [6.66, 6.9, 5.38], [1.35, 4.39, 6.15], [9.31, 4.38, 6.16], [3.98, 4.36, 6.22], [6.69, 4.38, 6.22], [9.32, 1.86, 7.04], [1.37, 1.85, 7.06], [4.02, 1.86, 7.07], [6.68, 1.85, 7.06], [1.37, 7.76, 7.87], [9.34, 7.76, 7.89], [4.04, 7.75, 7.9], [6.67, 7.77, 7.92], [9.36, 5.25, 8.67], [1.35, 5.24, 8.66], [6.68, 5.24, 8.7], [4.03, 5.25, 8.68], [9.37, 2.74, 9.53], [4.05, 2.72, 9.58], [1.36, 2.73, 9.51], [6.68, 2.74, 9.57], [4.08, 0.25, 10.53], [6.7, 0.27, 10.57], [9.34, 0.22, 10.42], [1.38, 0.2, 10.37], [1.41, 6.07, 11.14], [9.3, 6.12, 11.15], [3.98, 6.08, 11.14], [6.74, 6.11, 11.17], [3.9, 3.65, 12.14], [1.41, 3.74, 12.15], [9.34, 3.73, 12.11], [4.9, 1.43, 13.37], [6.85, 3.58, 12.11], [9.19, 1.23, 12.68], [1.36, 5.81, 13.54], [9.27, 5.78, 13.55], [6.66, 5.72, 13.52], [3.95, 5.72, 13.54], [9.27, 8.19, 14.47], [1.36, 8.2, 14.44], [6.63, 8.06, 14.38], [3.87, 8.08, 14.44], [1.37, 2.4, 15.27], [9.29, 2.32, 15.18], [6.6, 2.49, 15.32], [3.87, 2.41, 15.27], [1.32, 4.88, 16.04], [3.91, 4.86, 16.04], [9.26, 4.87, 16.01], [6.65, 4.86, 16.05], [9.26, 7.4, 16.91], [6.59, 7.4, 16.9], [3.99, 7.38, 16.93], [1.29, 7.37, 16.94], [9.25, 1.52, 17.71], [6.61, 1.52, 17.74], [1.3, 1.51, 17.76], [3.95, 1.5, 17.75], [9.27, 4.03, 18.53], [1.31, 4.02, 18.55], [6.6, 4.05, 18.58], [3.97, 4.04, 18.61], [1.32, 6.57, 19.43], [9.27, 6.56, 19.41], [6.65, 6.56, 19.45], [3.96, 6.56, 19.46], [9.28, 0.69, 20.23], [1.32, 0.65, 20.23], [6.62, 0.7, 20.28], [3.99, 0.7, 20.3], [1.27, 3.15, 21.06], [9.31, 3.16, 21.08], [3.91, 3.23, 21.1], [6.68, 3.23, 21.11], [1.3, 5.73, 21.84], [6.72, 5.7, 21.89], [9.33, 5.72, 21.91], [3.95, 5.66, 22.05], [6.65, 8.31, 22.75], [4.02, 8.31, 22.78], [5.32, 1.78, 2.72], [10.61, 1.86, 2.81], [2.67, 7.73, 3.64], [8.02, 7.74, 3.68], [10.62, 5.21, 4.45], [5.32, 5.16, 4.57], [7.98, 2.69, 5.33], [2.68, 2.67, 5.36], [10.66, 0.18, 6.2], [5.34, 0.18, 6.2], [2.68, 6.09, 7.02], [8.01, 6.09, 7.04], [0.03, 3.56, 7.84], [5.35, 3.56, 7.89], [2.72, 1.0, 8.81], [8.01, 1.02, 8.8], [0.05, 6.96, 9.63], [5.37, 6.95, 9.65], [8.05, 4.41, 10.37], [2.69, 4.38, 10.35], [5.36, 2.05, 11.36], [10.69, 2.02, 11.33], [8.04, 7.6, 12.49], [2.7, 7.47, 12.45], [7.12, 1.57, 13.41], [2.57, 4.01, 14.19], [8.03, 3.94, 14.14], [5.3, 6.47, 15.15], [-0.0, 6.57, 15.14], [7.9, 0.7, 15.97], [2.6, 0.65, 16.07], [-0.02, 3.19, 16.83], [5.26, 3.21, 16.89], [2.64, 5.71, 17.74], [7.94, 5.72, 17.7], [-0.05, 8.24, 18.55], [5.3, 8.24, 18.6], [7.94, 2.37, 19.41], [2.63, 2.35, 19.42], [10.59, 4.85, 20.2], [5.3, 4.88, 20.32], [8.01, 7.45, 21.15], [2.65, 7.43, 21.17], [10.62, 1.36, 21.96], [5.31, 1.62, 22.04], [2.45, 4.04, 22.77], [1.58, 1.0, 12.58]], "top_of_the_easiest_route_A": [[3.66, 7.07, 0.01], [0.06, 6.96, 0.96], [9.3, 2.71, 1.14], [1.3, 2.67, 1.15], [3.94, 2.69, 1.15], [6.72, 2.5, 1.17], [1.42, 0.26, 1.95], [9.24, 0.24, 1.96], [4.04, 0.05, 1.97], [6.64, 0.03, 1.98], [1.36, 8.12, 22.98], [9.35, 8.11, 22.99], [9.25, 2.19, 23.51], [1.4, 2.17, 23.52], [6.73, 2.35, 23.58], [3.94, 2.54, 23.59], [6.38, 4.64, 24.62], [8.87, 5.31, 24.75], [1.8, 5.15, 24.79], [7.25, 7.15, 24.79], [2.72, 0.79, 0.03], [8.02, 0.85, 0.06], [5.47, 6.51, 1.22], [7.83, 4.4, 1.83], [2.63, 4.32, 1.97], [8.08, 4.06, 22.85], [5.45, 6.57, 23.54], [0.08, 6.29, 23.7], [10.61, 3.74, 24.37], [4.04, 4.79, 24.64], [9.25, 6.01, 2.77], [1.36, 6.01, 2.81], [3.96, 5.98, 2.86], [6.69, 6.02, 3.0], [9.25, 3.55, 3.6], [6.6, 3.5, 3.64], [1.32, 3.53, 3.64], [3.99, 3.49, 3.66], [1.31, 1.0, 4.49], [3.98, 1.01, 4.48], [6.63, 1.0, 4.48], [9.31, 1.02, 4.5], [1.3, 6.9, 5.32], [3.97, 6.9, 5.32], [9.3, 6.9, 5.36], [6.64, 6.9, 5.36], [1.31, 4.4, 6.14], [9.29, 4.39, 6.13], [3.93, 4.38, 6.17], [6.66, 4.38, 6.17], [9.3, 1.87, 6.98], [1.3, 1.87, 7.0], [3.95, 1.86, 7.01], [6.62, 1.88, 6.99], [1.28, 7.74, 7.89], [9.3, 7.78, 7.87], [3.96, 7.76, 7.83], [6.62, 7.77, 7.84], [9.37, 5.29, 8.67], [1.33, 5.23, 8.7], [6.59, 5.27, 8.64], [3.95, 5.25, 8.65], [9.36, 2.73, 9.44], [3.93, 2.74, 9.42], [1.32, 2.76, 9.54], [6.56, 2.73, 9.5], [3.94, 0.2, 10.32], [6.55, 0.31, 10.3], [9.36, 0.4, 10.3], [1.33, 0.28, 10.5], [1.39, 6.11, 11.17], [8.03, 4.4, 10.5], [3.88, 6.17, 11.15], [6.37, 5.96, 11.24], [4.26, 3.88, 12.12], [1.7, 3.18, 12.17], [8.81, 2.84, 12.5], [3.35, 1.34, 12.39], [6.83, 1.3, 12.55], [10.54, 1.2, 13.32], [1.37, 5.67, 13.53], [9.66, 5.34, 13.73], [6.27, 5.29, 13.72], [3.84, 5.92, 13.6], [9.25, 7.89, 14.4], [1.48, 8.12, 14.44], [6.86, 7.93, 14.2], [4.06, 8.43, 14.37], [1.34, 2.32, 15.2], [9.29, 2.31, 15.23], [6.62, 2.33, 15.3], [3.94, 2.4, 15.44], [1.43, 4.77, 16.08], [3.98, 4.87, 16.1], [9.3, 4.82, 16.13], [6.66, 4.86, 16.14], [9.35, 7.36, 16.92], [6.61, 7.38, 16.91], [4.0, 7.39, 16.96], [1.38, 7.38, 16.97], [9.29, 1.47, 17.72], [6.67, 1.48, 17.74], [1.35, 1.49, 17.78], [4.01, 1.5, 17.81], [9.31, 4.0, 18.56], [1.33, 4.0, 18.58], [6.66, 4.05, 18.65], [4.0, 4.03, 18.66], [1.36, 6.54, 19.45], [9.3, 6.56, 19.44], [6.67, 6.56, 19.48], [4.0, 6.55, 19.49], [9.31, 0.67, 20.23], [1.35, 0.64, 20.27], [6.64, 0.69, 20.3], [4.02, 0.69, 20.32], [1.28, 3.14, 21.08], [9.33, 3.15, 21.09], [3.93, 3.23, 21.13], [6.71, 3.22, 21.12], [1.32, 5.73, 21.86], [6.74, 5.7, 21.91], [9.34, 5.72, 21.92], [3.96, 5.64, 22.07], [6.66, 8.32, 22.76], [4.03, 8.31, 22.79], [5.31, 1.78, 2.71], [10.6, 1.86, 2.8], [2.65, 7.73, 3.62], [8.0, 7.74, 3.67], [10.59, 5.22, 4.43], [5.3, 5.18, 4.54], [7.96, 2.7, 5.3], [2.64, 2.69, 5.32], [10.62, 0.17, 6.18], [5.3, 0.18, 6.16], [2.62, 6.08, 7.01], [7.98, 6.06, 7.06], [-0.01, 3.58, 7.83], [5.3, 3.58, 7.82], [2.6, 1.01, 8.71], [7.95, 1.06, 8.72], [0.0, 6.91, 9.62], [5.31, 6.93, 9.59], [7.94, 6.27, 12.76], [2.71, 4.39, 10.4], [5.16, 1.92, 11.11], [10.55, 2.06, 11.27], [6.66, 3.71, 12.14], [2.64, 7.6, 12.48], [5.03, 2.22, 13.56], [2.74, 3.92, 14.18], [8.02, 3.99, 14.33], [5.24, 6.6, 15.17], [0.14, 6.46, 15.29], [7.98, 0.58, 16.0], [2.67, 0.67, 16.11], [0.02, 3.13, 16.87], [5.33, 3.22, 17.0], [2.69, 5.68, 17.78], [7.98, 5.72, 17.76], [0.02, 8.22, 18.59], [5.33, 8.22, 18.63], [7.98, 2.34, 19.42], [2.66, 2.33, 19.46], [10.62, 4.85, 20.23], [5.32, 4.87, 20.35], [8.03, 7.45, 21.17], [2.68, 7.42, 21.19], [10.63, 1.36, 21.97], [5.32, 1.62, 22.04], [2.46, 4.03, 22.78], [9.5, 7.12, 11.57]]}, "notes_on_the_results": {"doubts": ["For S in place of Co, with one Co vacancy, at the boundary: in this narrow cell it can travel through its periodic image, by a closed row of displaced atoms or by leaving a part of itself behind, which is no lone defect's route. Such forms, and the hops whose proposed paths do so, were set aside. ", "For S in place of Co, with one Co vacancy, at the boundary: its lowest form has an atom on another element's site, and might come apart. Such forms weren't sought systematically, so other cells may have one that was missed. In r²SCAN, at the relaxations' settings, it lies 1.62 eV under the lowest relaxed form with none, from which its barriers would be that much lower. The relaxed hops of its routes don't pass that form, so its barriers assume equilibrium between the forms, and leaving it may take more.", "For S in place of Co, with one Co vacancy, at the boundary: its route along [001] passes a form with an atom on another element's site, and such routes weren't sought systematically.", "For S in place of Co, with one Co vacancy, at the boundary: its route along [1-30] passes a form with an atom on another element's site, and such routes weren't sought systematically.", "For S in place of Co, with one Co vacancy, in the perfect crystal: its route in any direction passes a form with an atom on another element's site, and such routes weren't sought systematically."]}, "run_times": ["search for forms and paths on the learned potential PET-MAD, 3 runs (173 atoms): 52 to 16,728 s each on 16 vCPUs (AMD EPYC).", "r²SCAN relaxations of forms, paths and saddles in the DFT code, 190 runs (95 to 173 atoms): 90 to 5,776 s each on 8 vCPUs (AMD EPYC, AMD EPYC 9755, Intel Xeon, Intel Xeon 6975P-C).", "search for forms and paths on the learned potential PET-MAD, 28 runs (95 to 173 atoms): 4 to 4,247 s each on 8 vCPUs (AMD EPYC, Intel Xeon).", "r²SCAN relaxations of forms, paths and saddles in the DFT code, 6 runs (173 atoms): 14 to 39 s each on one H100.", "force constants on the learned potential PET-MAD, from which DFT's optimiser starts, 4 runs (173 atoms): 72 to 94 s each on 8 vCPUs (AMD EPYC 9755).", "r²SCAN single point, with a search for lower electronic states, in the DFT code, 17 runs (173 to 324 atoms): 44 to 83 s each on one H100.", "PBEsol stresses of the perfect crystal, for its lattice, in the DFT code (3 atoms): 6 s on 16 vCPUs (AMD EPYC).", "PBEsol single point, with a search for lower electronic states, in the DFT code, 4 runs (173 atoms): 22 to 30 s each on one H100.", "RPBE stresses of the perfect crystal, for its lattice, in the DFT code (3 atoms): 6 s on 16 vCPUs (AMD EPYC).", "RPBE single point, with a search for lower electronic states, in the DFT code, 4 runs (173 atoms): 21 to 24 s each on one H100.", "r²SCAN single point, with a search for lower electronic states, in the DFT code (174 atoms): 42 s on one H200.", "PBEsol single point, with a search for lower electronic states, in the DFT code (174 atoms): 25 s on one H200.", "RPBE single point, with a search for lower electronic states, in the DFT code (174 atoms): 19 s on one H200.", "r²SCAN single point, with a search for lower electronic states, in the DFT code, 8 runs (95 to 96 atoms): 340 to 913 s each on 8 vCPUs (AMD EPYC, Intel Xeon).", "PBEsol single point, with a search for lower electronic states, in the DFT code, 4 runs (95 to 96 atoms): 149 to 361 s each on 8 vCPUs (AMD EPYC, Intel Xeon).", "RPBE single point, with a search for lower electronic states, in the DFT code, 4 runs (95 to 96 atoms): 137 to 391 s each on 8 vCPUs (AMD EPYC).", "r²SCAN relaxation (95 atoms): 61 s on 8 vCPUs (AMD EPYC).", "r²SCAN relaxation (323 atoms): 16 s on one H100."]}